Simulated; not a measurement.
{"formula": "BiCr2WO8", "space_group": "Cmmm", "property": "magnetic ground state among collinear orders", "method": {"name": "r²SCAN+U (U = 1 eV on Cr and 3 eV on W)", "program": "dft", "known_error": "On oxides and halides with a U in our tests, it told rightly whether a magnet has a net moment or is an antiferromagnet in 158 of 184, missed measured ordered moments by 0.3 μB on average, and gave an order to 10 of 11 that really have none. Its competing phases and elements may have used any of our builds. Put on one zero, their energies agreed within 0.13 meV per atom in nine of ten, but about one magnetic run in fifty ended in another state."}, "notes": ["The moments are spins alone, and a site's is that within a sphere whose radius is about 0.4 of its atom's shortest bond.", "A label such as O1 counts that element's sites, in the structure's order.", "The values with spin–orbit coupling rest on a further run, with no atom moved and the spins started along c. All the others leave it out.", "Moments that are too large can reverse the polarisation's sign, as they do in iron."], "caution": "Some of these results are doubtful; see the notes after them.", "values": {"magnetic_order": "ferrimagnetic", "kind_of_order_is_decided_in_this_method": false, "net_moment_μB_per_formula_unit": 0.25, "magnetisation_T": 0.022, "site_moments_μB": {"Cr": [2.41, -2.41], "W": 0.04, "O1": 0.06}, "spin_polarisation_at_fermi_level_percent": -1, "with_spin_orbit": {"sizes_of_spin_moments_μB": {"Cr": 2.41}, "net_spin_moment_μB_per_formula_unit": 0.27}, "without_it_on_the_same_k_points": {"sizes_of_spin_moments_μB": {"Cr": 2.41}, "net_spin_moment_μB_per_formula_unit": 0.27}, "list_of_orders": [{"order": "parallel spins", "energy_meV_per_magnetic_atom": 0}, {"order": "spins opposed in none of the Cr–Cr pairs at 3.09 Å and half at 4.63 Å", "energy_meV_per_magnetic_atom": 1.6}, {"order": "spins opposed in none of the Cr–Cr pairs at 3.09 Å and all at 4.63 Å", "energy_meV_per_magnetic_atom": 2.1}, {"order": "spins opposed in all of the Cr–Cr pairs at 3.09 Å and half at 4.63 Å", "energy_meV_per_magnetic_atom": 2.5}, {"order": "the ground state's order (spins opposed in all of the Cr–Cr pairs at 3.09 Å and none at 4.63 Å)", "energy_meV_per_magnetic_atom": 2.6}]}, "structure": {"cell": {"a": 6.545, "b": 6.583, "c": 6.367}, "sites": [["Bi", "2a", 0, 0, 0], ["Cr", "4l", 0, 0.5, 0.2575], ["W", "2d", 0, 0, 0.5], ["O", "4g", 0.3256, 0, 0], ["O", "4h", 0.2971, 0, 0.5], ["O", "8n", 0, 0.2005, 0.282]], "relaxed_in": "r²SCAN+U (U = 1 eV on Cr and 3 eV on W)", "starting_structure": "a calculated one from the Alexandria database"}, "ground_state": {"method": "r²SCAN+U", "program": "dft", "energy_above_hull_meV_per_atom": 122}, "notes_on_the_results": {"notes": ["By their coarse meshes of k-points, the list's energies can be several meV off.", "The polarisation is averaged over about 0.1 eV, and is negative since it favours the minority spin.", "The magnetic order is undecided, since the lowest states are too close to rank with confidence. One of them has a net moment of 6.0 μB per formula unit, and the values are for another. Spins are opposed in all of the Cr–Cr pairs at 3.09 Å and in none at 3.28 Å.", "This is the lowest state found from 14 collinear starts. The list's distances and energies, per Cr, are from rougher runs with fewer k-points, on the structure relaxed from parallel spins. With the two compared states relaxed and with the full k-points, this state lies 2.0 meV per Cr below parallel spins. The list leaves out further states, from +5.5 up.", "In its magnetic order, a distortion shifts atoms by up to 0.05 Å, which is averaged out in the structure that is given. Before that averaging, half of Cr has 6 O (2 at 1.97, 2 at 1.99 and 2 at 2.05 Å) and half has 6 O (2 at 1.98, 2 at 2.01 and 2 at 2.02 Å).", "The electrons with a U may settle in several states, and this is the lowest that a search found in this cell.", "The crystal comes out as a metal with its U, which suits insulators: a U favours moments, and an order of charges or orbitals that would open a gap can be missed."]}}